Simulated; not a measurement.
{"material": "amorphous SiO₂/largely crystalline HfO₂ with an oxide layer of 75% Al and 25% Lu", "family": "dipole layers between amorphous silica and largely crystalline hafnia", "design": {"dopant": "Al", "codopant": "Lu", "share": 25}, "added_cations_1e14_per_cm2": {"Al": 5.44, "Lu": 1.81}, "method": "Learned potentials made this structure. NEP89 quenched the two films, and PET-MAD relaxed them, and then, with every mass set to 25 u, melted the middle of the stack at 5000 K, held it at 3200 K for 4.5 ps, cooled it to 1400 K in 9 ps and then to 100 K, and relaxed it. r²SCAN at 500 eV (PAW, Γ point, dipole correction) then relaxed it for up to 12 steps, towards 0.12 eV/Å. Atoms tagged 0 stayed where the potentials put them, and those tagged 2 moved as one body. The undoped stacks' and crystalline oxides' values were calculated beforehand in the DFT code, with the same PAW files. A threshold shift is the vacuum step of a blank, which is the same stack with a layer of HfO₂, less this stack's.", "check_against_measurements": "This method missed its check: for six elements, differences between mean shifts were 0.32 V off, where 0.25 was allowed and predicting no change gives 0.44. That supports a large change's direction, and not its size. The other quantities are unchecked. Measured with Al alone, in other stacks: +40 mV for each 10¹⁴/cm² (Suarez-Segovia et al., IEEE Electron Device Letters), and +0.12 V for 0.56 nm of its oxide (Zheng et al., IEEE Transactions on Electron Devices, 2022). No measured shift was compared for Lu.", "limits": "There is no silicon channel, gate metal or fixed charge, and the layer was put at the interface by hand. The potentials have no explicit long-range electrostatics. PET-MAD's energies favour large dipoles more than r²SCAN's do, so it probably exaggerates differences between layers. The slab's free faces can set its gap. The melt's height is fixed by an assumed volume for each oxide, which the added thickness mostly repeats.", "note": "This is one small glass. Its step scatters from glass to glass by 0.6 to 1.2 V, depending on the layer, so only the mean of many is a prediction. A state's shares are as the DFT code divides it among the atoms, and another division would give other shares.", "zero_of_the_shifts": "The blank only adds HfO₂ to HfO₂, which should shift nothing, yet its vacuum step lies 0.26 ± 0.05 V from that of the stack with no layer, for an unknown cause. So the zero of these shifts is unsure by about that much, and those from the blank were mostly more negative than the measured ones. This layer's mean shift is negative from the blank and positive from the stack with no layer, so the calculation doesn't show which way it moves a threshold.", "threshold_shift_of_all_cells_V": {"mean": -0.041, "standard_error": 0.077, "cells": 127, "mean_from_the_stack_with_no_layer": 0.223}, "r2SCAN": {"vacuum_step_hafnia_less_silica_eV": 0.126, "slab_gap_eV": 3.779, "highest_filled_state_shares": {"Si": 0.0, "O": 0.94, "Hf": 0.05, "Al": 0.0, "Lu": 0.0}, "lowest_empty_state_shares": {"Si": 0.25, "O": 0.69, "Hf": 0.0, "Al": 0.01, "Lu": 0.05}, "threshold_shift_V": -2.043, "largest_force_left_eV_per_angstrom": 0.096, "dopants": {"Al": {"effective_coordination_number": 4.25, "oxygen_bond_angstrom": 1.797, "share_of_its_oxygens_on_Si": 0.56, "share_of_its_oxygens_on_Hf": 0.44}, "Lu": {"effective_coordination_number": 5.44, "oxygen_bond_angstrom": 2.222, "share_of_its_oxygens_on_Si": 0.75, "share_of_its_oxygens_on_Hf": 0.08}}, "Si_O_Si_bridges": 38, "oxygens_on_one_Si": 19, "O_O_bonds": 0}, "structure_from_the_learned_potentials": {"cell_angstrom": [10.5, 10.5, 29.0], "elements": "Si Si O O Si O Si O O O O O Si O O O Si O O O O Si O O Si O O O O O Si O O O O O O Si O O Si O O O Si O O O O O O Si O Si O O O Si O Si Si O Si Si Si Si Si O Si O Si O O O O Hf O Hf O O Hf O O Hf Hf Hf O Hf Hf O Hf O O O O O O O O Hf Hf O O O Hf Hf O Hf O O O O O Hf O O Hf Hf O O O Hf O O O O O Hf O O O Hf Hf O O O O Hf Hf Hf O O O O Al O O O Al O O Lu Al O Al Lu O O Al O O O Al O", "tags": "11101100101010010100111100111001100011101110011100100000011110100000011022212222111112112111122221212221221222112112221111211121112221221121212111111111111111111111", "positions_angstrom": [[0.646, 8.274, 10.761], [3.495, 4.735, 15.256], [9.67, 8.043, 9.944], [8.092, 8.083, 7.963], [10.393, 1.801, 8.861], [8.852, 5.679, 11.398], [3.524, 4.917, 7.988], [3.116, 3.634, 7.044], [2.783, 0.143, 10.966], [4.098, 6.416, 5.497], [5.791, 2.237, 12.411], [0.769, 2.7, 6.067], [1.922, 3.685, 10.158], [2.774, 8.664, 6.466], [2.64, 6.227, 7.629], [7.518, 1.599, 10.122], [5.498, 5.743, 6.129], [10.407, 1.654, 10.484], [1.29, 6.825, 5.541], [4.812, 10.078, 6.061], [1.999, 8.397, 9.87], [6.149, 1.64, 13.937], [0.663, 4.696, 10.274], [4.62, 8.693, 10.447], [6.309, 0.128, 6.255], [5.06, 5.32, 7.635], [3.91, 6.795, 12.143], [0.67, 6.952, 11.678], [3.188, 4.439, 9.498], [6.863, 2.955, 7.698], [2.055, 2.389, 7.024], [5.308, 2.197, 9.67], [2.035, 8.578, 17.311], [10.346, 6.828, 7.882], [1.585, 2.335, 8.582], [8.13, 5.674, 8.976], [0.253, 4.649, 12.895], [7.084, 9.19, 13.129], [6.615, 0.154, 13.552], [6.619, 6.899, 6.073], [10.469, 5.472, 11.605], [9.831, 0.397, 8.389], [6.364, 6.652, 10.835], [3.594, 10.123, 8.496], [2.75, 7.057, 6.236], [3.378, 3.443, 14.253], [6.821, 4.08, 10.794], [5.676, 8.212, 12.984], [6.418, 1.572, 5.496], [9.166, 7.465, 5.641], [4.32, 5.838, 18.161], [3.431, 10.082, 6.889], [10.021, 4.987, 6.13], [7.791, 7.989, 6.355], [2.642, 0.963, 6.526], [6.151, 4.342, 5.521], [6.517, 0.387, 7.84], [1.583, 8.261, 15.742], [2.142, 2.698, 11.342], [3.244, 9.492, 9.976], [6.285, 2.568, 10.949], [9.66, 3.036, 8.051], [7.499, 5.51, 10.527], [9.029, 7.041, 8.802], [10.364, 6.546, 6.271], [6.956, 3.012, 6.065], [6.589, 1.735, 8.725], [8.534, 3.008, 5.668], [9.867, 3.431, 6.476], [7.726, 9.254, 11.682], [5.157, 7.557, 11.474], [7.341, 9.453, 5.802], [5.996, 7.401, 23.498], [8.389, 9.15, 21.491], [3.189, 0.4, 23.446], [5.568, 4.117, 18.112], [5.667, 2.151, 21.687], [9.806, 0.397, 21.976], [5.996, 0.401, 23.499], [3.139, 9.151, 21.489], [0.45, 7.398, 18.241], [7.365, 8.711, 17.483], [9.524, 5.893, 17.732], [3.038, 2.022, 19.361], [8.566, 2.43, 16.057], [7.14, 9.15, 23.076], [1.901, 7.449, 19.635], [8.721, 9.55, 15.971], [4.554, 7.4, 21.972], [4.189, 3.875, 16.482], [3.146, 9.134, 19.225], [9.459, 3.909, 19.852], [9.553, 1.831, 17.87], [5.667, 5.65, 21.686], [3.138, 2.152, 21.489], [0.747, 0.397, 23.502], [3.138, 5.654, 21.49], [1.975, 1.631, 15.698], [8.437, 3.901, 23.45], [8.289, 5.604, 19.309], [1.892, 5.648, 23.077], [5.996, 3.902, 23.5], [0.417, 9.149, 21.689], [2.773, 8.139, 14.675], [7.141, 5.65, 23.077], [1.892, 2.148, 23.076], [6.982, 3.965, 19.636], [7.141, 2.149, 23.077], [0.746, 3.898, 23.504], [3.187, 3.9, 23.445], [4.722, 9.215, 17.746], [4.473, 7.706, 19.842], [8.388, 2.151, 21.492], [5.715, 7.402, 18.252], [7.992, 8.652, 14.373], [3.188, 7.401, 23.448], [9.804, 7.398, 21.977], [4.555, 3.901, 21.972], [1.876, 3.581, 19.342], [9.594, 7.485, 19.807], [9.863, 9.401, 17.854], [2.741, 5.401, 19.369], [0.416, 5.648, 21.69], [4.348, 3.77, 19.739], [0.439, 7.101, 16.033], [6.799, 5.683, 17.769], [0.416, 2.149, 21.692], [5.857, 0.415, 17.593], [7.047, 0.404, 19.188], [1.734, 0.435, 18.932], [0.748, 7.398, 23.501], [1.893, 9.147, 23.076], [9.804, 3.898, 21.978], [9.517, 0.371, 19.926], [8.437, 7.401, 23.451], [8.438, 0.399, 23.449], [4.219, 0.325, 19.874], [8.249, 9.134, 19.362], [4.556, 0.402, 21.974], [8.222, 2.334, 19.396], [5.666, 9.151, 21.686], [7.093, 7.423, 19.686], [8.388, 5.652, 21.492], [1.897, 4.99, 15.462], [3.659, 2.212, 15.808], [0.57, 9.431, 15.233], [0.314, 9.734, 11.394], [0.955, 1.268, 13.243], [0.83, 0.6, 14.841], [4.405, 5.988, 14.874], [4.228, 1.714, 17.618], [8.992, 10.266, 10.344], [0.042, 0.498, 18.499], [10.018, 3.832, 15.75], [1.343, 1.004, 11.539], [1.224, 3.33, 14.082], [1.439, 5.652, 17.897], [4.982, 1.39, 15.031], [0.368, 5.267, 16.472], [7.008, 2.638, 17.521], [7.306, 2.604, 14.516], [7.365, 0.451, 16.263], [4.008, 7.285, 13.821], [9.63, 0.874, 15.337]]}, "structure_after_r2SCAN": {"cell_angstrom": [10.5, 10.5, 29.0], "elements": "Si Si O O Si O Si O O O O O Si O O O Si O O O O Si O O Si O O O O O Si O O O O O O Si O O Si O O O Si O O O O O O Si O Si O O O Si O Si Si O Si Si Si Si Si O Si O Si O O O O Hf O Hf O O Hf O O Hf Hf Hf O Hf Hf O Hf O O O O O O O O Hf Hf O O O Hf Hf O Hf O O O O O Hf O O Hf Hf O O O Hf O O O O O Hf O O O Hf Hf O O O O Hf Hf Hf O O O O Al O O O Al O O Lu Al O Al Lu O O Al O O O Al O", "tags": "11101100101010010100111100111001100011101110011100100000011110100000011022212222111112112111122221212221221222112112221111211121112221221121212111111111111111111111", "positions_angstrom": [[0.72, 8.208, 10.709], [3.866, 4.493, 15.046], [9.737, 8.011, 9.913], [8.092, 8.083, 7.963], [10.385, 1.787, 8.842], [8.958, 5.594, 11.377], [3.524, 4.917, 7.988], [3.116, 3.634, 7.044], [2.897, 0.05, 10.97], [4.098, 6.416, 5.497], [5.933, 2.107, 12.406], [0.769, 2.7, 6.067], [1.959, 3.599, 10.092], [2.774, 8.664, 6.466], [2.64, 6.227, 7.629], [7.566, 1.562, 10.08], [5.498, 5.743, 6.129], [10.448, 1.592, 10.45], [1.29, 6.825, 5.541], [4.812, 10.078, 6.061], [2.072, 8.337, 9.816], [6.465, 1.458, 13.854], [0.691, 4.598, 10.184], [4.714, 8.623, 10.34], [6.309, 0.128, 6.255], [5.06, 5.32, 7.635], [4.052, 6.682, 12.017], [0.762, 6.872, 11.596], [3.221, 4.403, 9.486], [6.863, 2.955, 7.698], [2.055, 2.389, 7.024], [5.347, 2.197, 9.701], [2.36, 8.406, 17.122], [10.346, 6.828, 7.882], [1.585, 2.335, 8.582], [8.13, 5.674, 8.976], [0.449, 4.549, 12.807], [7.285, 9.006, 12.981], [6.976, 0.028, 13.339], [6.619, 6.899, 6.073], [10.577, 5.385, 11.55], [9.854, 0.393, 8.318], [6.468, 6.592, 10.762], [3.594, 10.123, 8.496], [2.75, 7.057, 6.236], [3.727, 3.176, 14.073], [6.918, 4.021, 10.823], [5.815, 8.11, 12.888], [6.418, 1.572, 5.496], [9.166, 7.465, 5.641], [4.708, 5.637, 17.919], [3.431, 10.082, 6.889], [10.021, 4.987, 6.13], [7.791, 7.989, 6.355], [2.642, 0.963, 6.526], [6.151, 4.342, 5.521], [6.517, 0.387, 7.84], [1.909, 8.074, 15.567], [2.196, 2.617, 11.282], [3.319, 9.417, 9.95], [6.372, 2.518, 10.959], [9.66, 3.036, 8.051], [7.59, 5.446, 10.532], [9.029, 7.041, 8.802], [10.364, 6.546, 6.271], [6.956, 3.012, 6.065], [6.589, 1.735, 8.725], [8.534, 3.008, 5.668], [9.867, 3.431, 6.476], [7.794, 9.023, 11.475], [5.266, 7.494, 11.367], [7.341, 9.453, 5.802], [6.368, 7.189, 23.272], [8.76, 8.938, 21.265], [3.56, 0.188, 23.219], [5.948, 3.926, 17.903], [6.039, 1.939, 21.461], [10.177, 0.185, 21.75], [6.367, 0.189, 23.272], [3.51, 8.939, 21.262], [0.822, 7.176, 18.047], [7.77, 8.434, 17.25], [9.918, 5.651, 17.524], [3.374, 1.821, 19.162], [8.931, 2.213, 15.885], [7.511, 8.938, 22.849], [2.269, 7.235, 19.426], [9.034, 9.295, 15.777], [4.926, 7.188, 21.745], [4.549, 3.656, 16.282], [3.523, 8.928, 19.013], [9.823, 3.691, 19.622], [9.916, 1.627, 17.673], [6.039, 5.438, 21.46], [3.51, 1.94, 21.263], [1.118, 0.185, 23.275], [3.51, 5.442, 21.263], [2.313, 1.401, 15.535], [8.808, 3.689, 23.224], [8.665, 5.394, 19.093], [2.263, 5.436, 22.85], [6.367, 3.69, 23.274], [0.788, 8.937, 21.462], [3.145, 7.959, 14.565], [7.512, 5.438, 22.85], [2.263, 1.936, 22.85], [7.345, 3.76, 19.422], [7.512, 1.937, 22.85], [1.118, 3.686, 23.278], [3.558, 3.688, 23.218], [5.102, 9.004, 17.517], [4.836, 7.487, 19.609], [8.76, 1.939, 21.266], [6.103, 7.193, 18.033], [8.234, 8.435, 14.157], [3.56, 7.189, 23.221], [10.175, 7.186, 21.75], [4.926, 3.689, 21.746], [2.246, 3.394, 19.125], [9.96, 7.268, 19.581], [10.22, 9.205, 17.634], [3.135, 5.204, 19.145], [0.788, 5.436, 21.463], [4.718, 3.569, 19.513], [0.791, 6.893, 15.825], [7.192, 5.475, 17.549], [0.787, 1.937, 21.465], [6.172, 0.239, 17.375], [7.412, 0.177, 18.942], [2.086, 0.229, 18.738], [1.119, 7.186, 23.275], [2.264, 8.935, 22.849], [10.175, 3.686, 21.751], [9.88, 0.154, 19.705], [8.809, 7.189, 23.225], [8.809, 0.187, 23.223], [4.596, 0.114, 19.641], [8.611, 8.931, 19.146], [4.927, 0.19, 21.747], [8.58, 2.122, 19.192], [6.038, 8.939, 21.459], [7.456, 7.219, 19.481], [8.76, 5.44, 21.265], [2.274, 4.799, 15.23], [3.983, 1.987, 15.657], [0.903, 9.216, 14.996], [0.393, 9.682, 11.318], [1.134, 1.132, 13.145], [1.132, 0.41, 14.717], [4.79, 5.724, 14.62], [4.535, 1.508, 17.427], [9.043, 10.202, 10.288], [0.4, 0.284, 18.284], [10.412, 3.596, 15.545], [1.429, 0.89, 11.456], [1.541, 3.173, 13.869], [1.844, 5.451, 17.666], [5.353, 1.127, 14.981], [0.737, 5.055, 16.273], [7.359, 2.417, 17.312], [7.644, 2.425, 14.356], [7.705, 0.212, 16.067], [4.322, 7.087, 13.699], [9.941, 0.632, 15.191]]}, "run_times": ["melt and quench of 2 cells with the learned potential PET-MAD, 64 runs (164 atoms): 2,126 to 6,002 s each on 4 vCPUs (AMD EPYC, Intel Xeon).", "r²SCAN relaxation, 128 runs (164 atoms): 113 to 1,000 s each on 16 vCPUs (AMD EPYC, Intel Xeon).", "HSE06 single point, 4 runs (164 atoms): 379 to 558 s each on 16 vCPUs (AMD EPYC)."]}